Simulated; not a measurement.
{"formula": "Gd3RuO7", "space_group": "Cmcm", "property": "effective masses", "method": {"name": "r²SCAN without spin–orbit coupling or phonons, as the bare bands' conductivity masses, averaged over each edge's carriers at 300 K", "program": "The DFT code and BoltzTraP2 26.3.1"}, "notes": ["A carrier's mass is the harmonic mean over directions.", "The distance to the next band is the least at one k-point, among the states within 0.1 eV of the edge.", "Spin–orbit coupling on its heavy atoms can change the masses markedly.", "The moments are held in their order, which a real crystal may have lost at 300 K. Another order, even of nearly the same energy, can halve or double a heavy mass.", "Values are capped at 50 mₑ. A heavier mass is only rough, and the interpolation's noise can make it far too light.", "The remaining notes are on the crystal's structure and ground state.", "r²SCAN can choose the wrong magnetic order, or give one to a crystal that really has none."], "caution": "Some of these results are doubtful; see the notes after them.", "structure": {"cell": {"a": 10.631, "b": 7.301, "c": 7.422}, "sites": [["Gd", "4a", 0, 0, 0], ["Gd", "8g", 0.2235, 0.3006, 0.25], ["Ru", "4b", 0, 0.5, 0], ["O", "4c", 0, 0.4148, 0.25], ["O", "8g", 0.1322, 0.0249, 0.25], ["O", "16h", 0.1269, 0.3123, 0.5387]], "relaxed_in": "r²SCAN", "starting_structure": "a calculated one from the Materials Project"}, "values": {"electron_mass_mₑ": 8.1, "electron_masses_by_direction_mₑ": {"along c": 2.9, "along b": "over 50", "along a": "over 50"}, "electron_density_of_states_mass_mₑ": 8.2, "effective_density_of_conduction_states_at_300_K_per_cm3": 5.9e+20, "distance_to_the_next_conduction_band_of_its_spin_eV": 0.05, "hole_mass_mₑ": 3.2, "hole_masses_by_direction_mₑ": {"along b": 1.8, "along c": 4.3, "along a": 7.2}, "hole_density_of_states_mass_mₑ": 4.1, "effective_density_of_valence_states_at_300_K_per_cm3": 2.1e+20, "distance_to_the_next_valence_band_of_its_spin_eV": 0.0}, "ground_state": {"method": "r²SCAN", "program": "dft", "energy_above_hull_meV_per_atom": 0, "magnetic_order": "antiferromagnetic"}, "notes_on_the_results": {"notes": ["Electrons: 2.90 mₑ along c, 55 along b and 150 along a, with a harmonic mean of 8.10. Their density-of-states mass, with all bands and valleys, is 8.18 mₑ. At the edge's own wavevector, the next band of its spin lies 0.12 eV higher. Among the states within 0.1 eV of the edge, that vertical distance falls to about 0.05 eV.", "The gap of these bands, 1.11 eV, is well under HSE06's, 2.34, so their edges may be other states than the real ones, or have other shapes.", "The magnetic cell is twice as large as the crystal's primitive cell. That folds the bands, so the next band can be the same one, brought from another wavevector.", "The remaining notes are on the crystal's structure and ground state.", "Without a U, the gap in r²SCAN of a compound with moments on an open d shell can be several times too narrow.", "The ground state leaves out spin–orbit coupling, which is strong on Ru, and can change or remove the moments, and with them the order and any gap."], "on_the_method": {"known_error": "We have no test on magnets or on bands as narrow as its electrons' and holes', whose masses depend strongly on the functional, and whose real carriers often hop as small polarons."}}, "run_times": {"this_property": ["r²SCAN single point with band energies, 9 runs (44 atoms, 64 k-points, spin-polarised): from 2.2 min (bands at 26 k-points) to 8.7 min (bands at 125 k-points) on 16 vCPUs (AMD EPYC), summing to 52 min.", "BoltzTraP2, band interpolation and Boltzmann transport (44 atoms, 20 bands, 411 irreducible k-points): 12 s on 4 vCPUs (AMD EPYC).", "Together these used 14 vCPU-hours."]}}